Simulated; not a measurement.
{"formula": "BaIrAuGa2", "space_group": "P4/mmm", "property": "Bader charges", "method": {"name": "r²SCAN, with Bader's analysis of the density", "program": "our DFT code", "known_error": "In our tests on over 100 crystals, our DFT code's and VASP's mean charges of an element differed by 0.01 e in the median, and by about 0.3 e at most, in perchlorates, where our DFT code's match a calculation with all the electrons."}, "notes": ["A Bader charge is not an oxidation state: in a salt it's usually smaller, and in an alloy it also counts how the atoms share the space.", "Our own script averages the atoms' charges, and gives any maximum of the density on a bond between two like atoms of a non-metal or metalloid to those atoms.", "Electrons between the atoms, as in an electride, count as an atom's unless the density has a maximum there.", "The values leave out spin–orbit coupling."], "structure": {"cell": {"a": 4.738, "c": 5.419}, "sites": [["Ba", "1a", 0, 0, 0], ["Ir", "1d", 0.5, 0.5, 0.5], ["Au", "1c", 0.5, 0.5, 0], ["Ga", "2e", 0, 0.5, 0.5]], "relaxed_in": "r²SCAN", "starting_structure": "a calculated one from the Alexandria database"}, "values": {"mean_charges_e": {"Ba": 1.35, "Ir": -1.15, "Au": -0.69, "Ga": 0.24}, "mean_basin_volumes_Å3": {"Ba": 27.2, "Ir": 24.0, "Au": 28.8, "Ga": 20.8}}, "ground_state": {"method": "r²SCAN", "program": "our DFT code", "energy_above_hull_meV_per_atom": 88, "magnetic_order": "none"}, "run_times": {"this_property": ["Our DFT code, r²SCAN single point with Bader charges (5 atoms, 720 k-points): 27 s on 4 vCPUs (Intel Xeon)."]}}